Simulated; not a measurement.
{"formula": "Cs2Ni2PaS4", "space_group": "C2/m", "property": "magnetic ground state among collinear orders", "method": {"name": "r²SCAN", "program": "dft", "known_error": "On insulators without a U in our tests, it told rightly whether a magnet has a net moment or is an antiferromagnet in 124 of 135, missed measured ordered moments by 0.4 μB on average, and gave an order to 9 of 22 that really have none. Its competing phases and elements may have used any of our builds. Put on one zero, their energies agreed within 0.13 meV per atom in nine of ten, but about one magnetic run in fifty ended in another state."}, "notes": ["The moments are spins alone, and a site's is that within a sphere whose radius is about 0.4 of its atom's shortest bond.", "The values with spin–orbit coupling rest on a further run, with no atom moved and the spins started along c. All the others leave it out.", "Few compounds of Pa have been made, so a missing competing phase is likelier than usual.", "r²SCAN's large moments can open a gap in a chalcogenide or pnictide of Fe, Co or Ni that is really a metal, as FeSe is, though a real gap may also be over twice as wide."], "caution": "Some of these results are doubtful; see the notes after them.", "structure": {"cell": {"a": 14.068, "b": 3.905, "c": 8.236, "beta": 107.95}, "sites": [["Cs", "4i", 0.1426, 0, 0.5638], ["Ni", "4i", 0.3203, 0, 0.0135], ["Pa", "2a", 0, 0, 0], ["S", "4i", 0.1964, 0, 0.1413], ["S", "4i", 0.4758, 0, 0.2144]], "relaxed_in": "r²SCAN", "starting_structure": "a calculated one from the Alexandria database"}, "values": {"magnetic_order": "antiferromagnetic", "kind_of_order_is_decided_in_this_method": true, "net_moment_μB_per_formula_unit": 0.0, "site_moments_μB": {"Ni": [0.35, -0.35]}, "with_spin_orbit": {"sizes_of_spin_moments_μB": {"Ni": 0.34}}, "without_it_on_the_same_k_points": {"sizes_of_spin_moments_μB": {"Ni": 0.35}}, "list_of_orders": [{"order": "the ground state's order (spins opposed in half of the Ni–Ni pairs at 2.74 Å, all at 5.16 Å and all at 7.99 Å)", "energy_meV_per_magnetic_atom": -6.9}, {"order": "spins opposed in half of the Ni–Ni pairs at 2.74 Å, all at 5.16 Å and none at 7.99 Å", "energy_meV_per_magnetic_atom": -6.8}, {"order": "spins opposed in half of the Ni–Ni pairs at 2.74 Å, none at 5.16 Å and all at 7.99 Å", "energy_meV_per_magnetic_atom": -5.2}, {"order": "spins opposed in half of the Ni–Ni pairs at 2.74 Å, none at 5.16 Å and none at 7.99 Å", "energy_meV_per_magnetic_atom": -5.2}, {"order": "parallel spins (0.5 μB on Ni)", "energy_meV_per_magnetic_atom": 0}, {"order": "spins opposed in all of the Ni–Ni pairs at 2.74 Å, none at 5.16 Å and all at 7.99 Å", "energy_meV_per_magnetic_atom": 14.4}]}, "ground_state": {"method": "r²SCAN", "program": "dft", "energy_above_hull_meV_per_atom": 22}, "notes_on_the_results": {"notes": ["By their coarse meshes of k-points, the list's energies can be several meV off.", "Spins are opposed in half of the Ni–Ni pairs at 2.74 Å and in all at 3.90 Å. The spins form (110) layers 1.4 to 2.4 Å apart, two up and two down.", "This is the lowest state found from 13 collinear starts. The list's distances and energies, per Ni, are from rougher runs with fewer k-points, on the structure relaxed from parallel spins. With the two compared states relaxed and with the full k-points, this state lies 10.8 meV per Ni below parallel spins. The list leaves out further states, from 0.0 up.", "In its magnetic order, a distortion shifts atoms by up to 0.02 Å, which is averaged out in the structure that is given. Before that averaging, Ni has 4 S (1 at 2.28, 2 at 2.30 and 1 at 2.32 Å)."]}}